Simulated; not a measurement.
{"formula": "Ba2BiScO6", "space_group": "Fm-3m", "property": "lattice thermal conductivity", "of": {"temperature_K": 600}, "method": {"name": "the phonons' Boltzmann equation by relaxation times, with three-phonon and isotope scattering, and wave-like tunnelling between branches, on forces from r²SCAN", "program": "The DFT code and phono3py 4.13, with our own scripts for the force constants", "known_error": "In our tests near 300 K, some in PBEsol, crystals that were too anharmonic for this method or had imaginary modes came out at 0.3 to 4 times the measured value."}, "notes": ["The crystal is taken as perfectly ordered, and any mixing of its elements on one kind of site, as in a solid solution, would usually lower the conductivity, and greatly if their masses differ widely.", "The vibrations are calculated without spin–orbit coupling, which can shift them with such heavy atoms.", "The remaining notes are on the crystal's structure and ground state.", "The gap in r²SCAN is typically 20 to 30% too narrow, by our tests."], "caution": "Some of these results are doubtful; see the notes after them.", "structure": {"cell": {"a": 8.383}, "sites": [["Ba", "8c", 0.25, 0.25, 0.25], ["Bi", "4a", 0, 0, 0], ["Sc", "4b", 0.5, 0.5, 0.5], ["O", "24e", 0.2499, 0, 0]], "relaxed_in": "r²SCAN", "starting_structure": "a calculated one, made by putting other elements into a structure from the Materials Project or the Crystallography Open Database and relaxing it with the learned potential PET-OMat"}, "values": {"conductivity_W_per_m_K": null}, "ground_state": {"method": "r²SCAN", "program": "dft", "energy_above_hull_meV_per_atom": 0, "magnetic_order": "none"}, "notes_on_the_results": {"notes": ["The conductivity isn't settled, since the fitted force constants give imaginary phonons, among them one of 16i cm⁻¹ at Γ, with 100% of its kinetic energy on O, so the crystal may be unstable at 0 K in this method, though the error from the fit or the k-points can be as large in a soft mode.", "With the imaginary modes simply left out, phono3py gives 2.4 W/(m K) at 600 K, as a mean over directions. That is by relaxation times and tunnelling, and without four-phonon scattering. It may be far off, and counts as no value. In our test in DFT, five real crystals with modes of up to 110i cm⁻¹ came out at 0.3 to 1.9 times their measured conductivities.", "A separate calculation of its harmonic spectrum, by frozen waves, found no imaginary mode at its own wavevectors.", "The remaining notes are on the crystal's structure and ground state.", "The crystal's relaxation began in space group R-3 with 10 atoms in the primitive cell, and ended within 0.03 Å of the higher symmetry of space group Fm-3m."]}, "run_times": {"this_property": ["Drawing of randomly displaced supercells: 1 s on 4 vCPUs (AMD EPYC).", "r²SCAN single point, 46 runs: from 9 s (40 atoms, 4 k-points) to 23 s (40 atoms, 2×2×2 k-mesh) on 4 vCPUs (AMD EPYC), summing to 12 min.", "r²SCAN single point, 10 runs (50 atoms): from 8 s (2×2×2 k-mesh) to 13 s (12 k-points) on 16 vCPUs (AMD EPYC), summing to 1.7 min.", "r²SCAN DFPT permittivity and Born charges with their ground state (10 atoms, 5×5×5 k-mesh, further k-points of its own for the field's response): 14 s on 16 vCPUs (AMD EPYC).", "phono3py, harmonic phonons, after a fit of force constants to given forces (10 atoms, 729 q-points): 12 s on 16 vCPUs (AMD EPYC).", "phono3py, phonon Boltzmann transport by relaxation times with three-phonon scattering, after a fit of force constants to given forces (10 atoms, 729 q-points): 26 s on 16 vCPUs (AMD EPYC).", "Together these used 87 vCPU-minutes."]}}